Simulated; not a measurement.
{"formula": "Cs2Ce3Br8", "space_group": "P-1", "property": "electric field gradients and quadrupole couplings", "method": {"name": "r²SCAN+U (U = 1 eV on Ce)", "program": "dft", "known_error": "In our tests on 74 crystals, none a known magnet or with a U, 83 quadrupole couplings lay typically 10% from the measured ones, but small ones can be far off, and in four salts with nearly degenerate d orbitals Fe's Mössbauer splittings were mostly 1.6 to 3 times too large."}, "notes": ["The gradients are for atoms at rest. Vzz is the tensor's principal value of largest size. A coupling is the size of eQVzz/h, for the isotope's tabulated quadrupole moment Q (Stone, IAEA, INDC(NDS)-0833, 2021). A site's number counts its element's sites in the structure's order.", "Spin–orbit coupling is left out, which can move the gradients at and beside Ce. In our tests it moved some heavy elements' by next to nothing, and Bi's in Bi₂Se₃ by over half.", "The gradients are those of the magnetic state, whose order, uneven filling of the orbitals or slight distortion can give a site a gradient or an asymmetry that the structure's symmetry forbids. Where it makes a site's atoms differ, the largest is given. An NQR line leaves out the hyperfine field of that order, which would split it.", "The remaining notes are on the crystal's structure and ground state.", "In our tests on UO₂, CeO₂ and CeF₃, the gap in r²SCAN+U was about 1 to 3 eV too narrow (against the measured gaps in Chen and Kaltsoyannis, J. Phys. Chem. C 126, 11426, 2022; Lukens et al., Chemical Science, 2023; and Itoh et al., Journal of Luminescence, 2009).", "r²SCAN+U can choose the wrong magnetic order, or give one to a crystal that really has none."], "caution": "Some of these results are doubtful; see the notes after them.", "structure": {"cell": {"a": 7.209, "b": 8.376, "c": 9.879, "alpha": 112.07, "beta": 100.36, "gamma": 93.47}, "sites": [["Cs", "2i", 0.1798, 0.736, 0.4818], ["Ce", "1a", 0, 0, 0], ["Ce", "2i", 0.4845, 0.2192, 0.9977], ["Br", "2i", 0.1118, 0.6573, 0.8129], ["Br", "2i", 0.1126, 0.1321, 0.7748], ["Br", "2i", 0.3828, 0.0922, 0.2358], ["Br", "2i", 0.4095, 0.5775, 0.1845]], "relaxed_in": "r²SCAN+U (U = 1 eV on Ce)", "starting_structure": "a calculated one from the Alexandria database"}, "values": {"sites": {"Cs": {"Vzz_1e21_V_per_m2": -8.28, "asymmetry": 0.47, "isotope": "133Cs", "quadrupole_coupling_size_MHz": 0.687, "highest_NQR_line_MHz": 0.144}, "Ce1": {"Vzz_1e21_V_per_m2": null}, "Ce2": {"Vzz_1e21_V_per_m2": null}, "Br1": {"Vzz_1e21_V_per_m2": -6.88, "asymmetry": 0.55, "Vzz_axis": "at 76° to its shortest bond (to Ce)", "isotope": "79Br", "quadrupole_coupling_size_MHz": 51.4, "highest_NQR_line_MHz": 26.9}, "Br2": {"Vzz_1e21_V_per_m2": 5.46, "asymmetry": 0.93, "Vzz_axis": "at 40° to its shortest bond (to Ce)", "isotope": "79Br", "quadrupole_coupling_size_MHz": 40.8, "highest_NQR_line_MHz": 23.2}, "Br3": {"Vzz_1e21_V_per_m2": 2.81, "asymmetry": 0.71, "Vzz_axis": "at 50° to its shortest bond (to Ce)", "isotope": "79Br", "quadrupole_coupling_size_MHz": 20.9, "highest_NQR_line_MHz": 11.3}, "Br4": {"Vzz_1e21_V_per_m2": -8.51, "asymmetry": 0.6, "Vzz_axis": "at 88° to its shortest bond (to Ce)", "isotope": "79Br", "quadrupole_coupling_size_MHz": 63.5, "highest_NQR_line_MHz": 33.6}}}, "ground_state": {"method": "r²SCAN+U", "program": "dft", "energy_above_hull_meV_per_atom": 34, "magnetic_order": "ferromagnetic", "kind_of_order_is_decided_in_this_method": false}, "notes_on_the_results": {"notes": ["In 10²¹ V/m², Vzz comes out as −4.63 (asymmetry 0.94) at Ce1 and +2.69 (asymmetry 0.47) at Ce2. That isn't given as a value, since the f shell may be partly filled, and this calculation can't be relied on for which of its orbitals are filled.", "By Löwdin's projections, Br1's p orbital along the axis of Vzz holds 1.85 electrons, and the two across it 1.78 each on average; Br2's p orbital along the axis of Vzz holds 1.75 electrons, and the two across it 1.82 each on average; Br4's p orbital along the axis of Vzz holds 1.89 electrons, and the two across it 1.78 each on average. These counts move charge from anions to cations, so they compare only between sites with like neighbours, and to about 0.03 electron. In our tests an imbalance of under 0.2 electron followed the gradient poorly.", "Where the asymmetry is near 1, Vzz's sign and axis say little.", "The remaining notes are on the crystal's structure and ground state.", "The crystal's relaxation began in space group C2/m with 13 atoms in the primitive cell, and didn't keep that symmetry.", "The lowest calculated mixture of competing phases rests on the fitted energy of Ce, with which that metal's compounds are usually off by 0.1 eV for each of its atoms, and seldom by over 0.3. Alloys and other metal-rich compounds of Ce are left out in r²SCAN+U, and one of them might lower the mixture.", "The magnetic order is undecided, since the lowest states are too close to rank with confidence.", "The gap depends on the order: in r²SCAN+U and on the same k-points, another state, with opposed spins and no net moment, has a gap that is 0.05 eV wider.", "The electrons with a U may settle in several states, and this is the lowest that a search found in this cell. An order of f orbitals can distort a crystal far more here than it really does."]}, "run_times": {"this_property": ["r²SCAN+U single point with electric field gradients (13 atoms, 96 k-points, spin-polarised): 7.3 min on 16 vCPUs (Intel Xeon).", "r²SCAN+U single point (13 atoms, 96 k-points, spin-polarised): 5.8 min on 16 vCPUs (Intel Xeon).", "Together these used 3.5 vCPU-hours."]}}